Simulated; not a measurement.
{"material": "Pd₂In₃ with Bi on 4 of 12 In sites", "family": "alloyed compounds of solder joints and wire bonds", "design": {"compound": "Pd2In3", "pad_additive": "none", "pad_percent": 10, "solder_additive": "Bi", "solder_percent": 30}, "formula": "Pd2In2Bi", "started_from": "a structure of the plain compound from a list of calculated crystals, which a learned potential may have relaxed", "space_group_of_that_start": "P-3m1", "method": "r²SCAN, at 0 K, with the cell and atoms relaxed and without spin–orbit coupling", "check_against_measurements": {"summary": "For plain compounds the change of volume passed its check against diffraction, where differences between two missed by 1.6 percentage points (root mean square, 106 crystals), or 2.1 for those of Fe and Co (19). So did an additive's effect on it in alloys without Fe or Co, missing by 0.8 in 10 series. The heat was compared with calorimetry on 52 crystals, and on 11 additions, whose effects it missed by 3.7 kJ for each mole of atoms, against a bar of 2.5, and the energy above rivals is unchecked.", "properties": {"change of volume": {"bar": "missed, with an error in an additive's effect of 1.01 percentage points in alloys with Fe or Co, the only ones that missed, against a bar of 1 and 1.7 for predicting no change", "least_change_taken_as_resolved": "2.2 percentage points"}, "heat of reaction": {"bar": "missed, with an error in a change of 11 kJ for each mole of atoms, against a bar of 8 and 27 for predicting no change", "least_change_taken_as_resolved": "11.1 kJ/mol of atoms"}}}, "warnings": "The compound is in the lowest of the ordered structures that were tried, which isn't always the one that is known, and it may form only when hot or under pressure. Most measured compounds of Cu, Ni, Fe and Co give out more heat than is calculated, so a positive heat needn't mean that one doesn't form. The rivals are the elements and a list of binary compounds, calculated in the same way, with no solid solutions or ternary compounds. Phonons aren't tested.", "volume_change_on_forming_from_the_solid_elements_percent": -8.81, "heat_of_formation_kJ_per_mole_of_atoms": -37.49, "energy_above_its_rivals_kJ_per_mole_of_atoms": 6.76, "rivals_lowest_mixture_by_shares_of_the_atoms": {"Bi": 0.2, "Pd2In3": 0.444, "Pd5In3": 0.356}, "largest_move_of_an_atom_on_relaxing_angstrom": 0.23, "largest_strain_of_the_cells_shape_percent": 3.7, "passes_the_test_of_stability": false, "test_of_stability": "On relaxing, no atom moves by over 0.6 Å and the cell's shape strains by at most 12%. The crystal also lies at most 5 kJ for each mole of atoms above its rivals, or, if the compound without additives already lies above its own rivals, at most 5 kJ more than that.", "volume_cubic_angstrom_per_atom": 21.747, "density_g_per_cm3": 9.949, "structure_before_relaxing": {"cell_angstrom": [[6.9987, -2.345, 0.0], [6.9987, 2.345, 0.0], [-4.7142, 0.0, 6.6153]], "symbols": ["In", "Bi", "Bi", "Pd", "Pd", "In", "In", "In", "Pd", "Pd"], "fractional_positions": [[0.0, 0.0, 0.0], [0.82201, 0.82201, 0.48868], [0.17799, 0.17799, 0.51132], [0.57436, 0.57436, 0.24102], [0.42564, 0.42564, 0.75898], [0.5, 0.5, 0.5], [0.32201, 0.32201, 0.98868], [0.67799, 0.67799, 0.01132], [0.07436, 0.07436, 0.74102], [0.92564, 0.92564, 0.25898]]}, "structure_after_relaxing": {"cell_angstrom": [[7.088, -2.2885, 0.1687], [7.088, 2.2885, 0.1687], [-4.6124, -0.0, 6.5936]], "symbols": ["In", "Bi", "Bi", "Pd", "Pd", "In", "In", "In", "Pd", "Pd"], "fractional_positions": [[0.0, 0.0, 0.0], [0.83451, 0.83451, 0.4973], [0.16549, 0.16549, 0.5027], [0.56014, 0.56014, 0.22483], [0.43986, 0.43986, 0.77517], [0.5, 0.5, 0.5], [0.32482, 0.32482, 0.99189], [0.67518, 0.67518, 0.00811], [0.09126, 0.09126, 0.77146], [0.90874, 0.90874, 0.22854]]}, "additives_sites": "One ordered arrangement, the lowest that the learned potential PET-MAD found on relaxing candidates. It also gave the starting volume.", "unused_percentage": "Where the design's additive is \"none\", nothing is added, and the percentage beside it has no effect.", "run_times": ["search of arrangements with the learned potential PET-MAD (20 atoms): 71 s on 16 vCPUs (AMD EPYC).", "r²SCAN relaxation of the cell, 2 runs (10 atoms): 107 to 144 s each on 16 vCPUs (Intel Xeon).", "r²SCAN bands in the DFT code (10 atoms): 29 s on 16 vCPUs (Intel Xeon)."]}